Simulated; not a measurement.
{"formula": "ZrVAs", "space_group": "I4/mmm", "property": "magnetocrystalline anisotropy and orbital moments", "method": {"name": "r²SCAN with spin–orbit coupling, in the projected form, by second variation, summed by tetrahedra, without the spins' canting", "program": "dft", "known_error": "On 20 ferromagnetic metals in our tests, given their measured structures and orders, it had the measured easy direction for 16 and the anisotropy constant within a factor of two for 10, but another order can reverse its sign. r²SCAN has no unique form for spins that can tilt. On 60 random magnets with small cells, in the DFT code but with smearing, older PAW data and coarser k-meshes, the spin–orbit part in its multicollinear form, which we trust less, differed from the projected form's by a median of 21%, and had the other sign for 6."}, "notes": ["In the calculated order, spins are opposed in all of the V–V pairs at 2.67 Å and in none at 3.77 Å. The real crystal's pattern can be another.", "The anisotropy is for 0 K, and includes the dipolar energy. We haven't tested the orbital moments against measurements."], "caution": "The crystal's structure or ground state is in some doubt; see the notes after the results.", "structure": {"cell": {"a": 3.769, "c": 14.209}, "sites": [["Zr", "4e", 0, 0, 0.1742], ["V", "4c", 0, 0.5, 0], ["As", "4e", 0, 0, 0.3729]], "relaxed_in": "r²SCAN", "starting_structure": "a calculated one, made by putting other elements into a structure from the Materials Project or the Crystallography Open Database and relaxing it with the learned potential PET-OMat"}, "values": {"anisotropy_constant_MJ_per_m3": 0.22, "anisotropy_energy_meV_per_magnetic_atom": 0.068, "easy_axis": "c", "direction_is_clear_of_the_k_point_error": true, "orbital_moments_μB": {"spins along c": {"V": -0.017}, "spins along a": {"V": -0.012}}}, "ground_state": {"method": "r²SCAN", "program": "dft", "energy_above_hull_meV_per_atom": 0, "magnetic_order": "antiferromagnetic"}, "notes_on_the_results": {"notes": ["Spin–orbit coupling is added to the collinear state by second variation. In r²SCAN the spin moments within atomic spheres are V ±1.18 μB.", "The easy axis is c. Spins at right angles to it, along a, cost 0.068 meV per magnetic atom more, so K = 0.216 MJ/m³, to within about 0.027 from the k-points and how they are summed.", "In meV per magnetic atom, the energy along a less that along c is made of +0.072 from spin–orbit coupling in second variation with smearing, −0.013 from removing the smearing and +0.009 from the dipolar fields between the atoms (without a sample's shape). Half the change in each element's spin–orbit energy is Zr +0.020, V +0.044, As +0.009. That splits what two elements cause together equally between them, and would add up to the first part if second order were exact.", "Orbital moments are means over a site's atoms, projected on orthogonalised (Löwdin) atomic orbitals, in second variation, and positive where parallel to the atom's spin.", "The dipolar part is summed over the spin density of the run without spin–orbit coupling. It leaves out each atom's field on itself, taking an atom to be all the points that lie nearest to it. With touching spheres as the atoms, it would be +0.010 meV per magnetic atom, in place of +0.009.", "In its projected form, r²SCAN sees the spin density only along the direction that is being tested, so a tilt of the spins away from that direction has no exchange field. Symmetry lets the spins cant when they lie along some of these directions. The projected form leaves out the energy of that canting, which can exceed the whole anisotropy, and reverse its sign.", "The finest k-mesh has 4,096 points. The directions' energies are summed on it by tetrahedra, which have no smearing but converge more slowly with the k-mesh. The density, the spin and orbital moments and the elements' shares have a Gaussian smearing of 0.1 eV. The PAW data and the cutoff, of 429 eV, are the defaults of the DFT code.", "The remaining notes are on the crystal's structure and ground state.", "Only some starts reach its moments, and DFT often gives such a metal moments that the real one lacks, so this one's may not be real."]}, "run_times": {"this_property": ["r²SCAN single point (6 atoms, 512 k-points, spin-polarised): 16 s on 4 vCPUs (Intel Xeon).", "NumPy and SciPy, dipolar sum over the spin density: 3 s on 4 vCPUs (Intel Xeon).", "r²SCAN single point with force-theorem magnetic anisotropy, continued from the converged state, 2 runs (6 atoms, 512 k-points, spin-polarised): 47 s and 2.1 min (4,096-point k-mesh for the non-self-consistent bands) on 4 vCPUs (Intel Xeon).", "Together these used 13 vCPU-minutes."]}}